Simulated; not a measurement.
{"formula": "La3YSc4O12", "space_group": "Pm", "property": "second-order optical susceptibility", "method": {"name": "r²SCAN perturbation theory to third order, for the electrons at low frequency with the ions held", "program": "The DFT code, with our own scripts for the figures over directions", "known_error": "In our tests on 17 crystals with gaps over 1.5 eV in r²SCAN, a main entry was typically 15% from the one measured with infrared light and at worst 3 times it, in NaNO₂, and small entries were far rougher."}, "notes": ["The response has local fields but no excitons, and keeps r²SCAN's own gap, which is about 4.6 eV on its k-mesh, though a mesh can miss the band edges.", "d is half of χ⁽²⁾, in Voigt's notation with x, y and z along a, b and c. Symmetry, and Kleinman's at low frequency, gives the entries that aren't listed, and all change sign in the inverted crystal.", "A powder's d is Kurtz and Perry's root mean square over orientations, which ignores phase matching. The largest d is a size, without its sign.", "Miller's ratio is the powder's d over the cube of the mean linear susceptibility.", "The remaining notes are on the crystal's structure and ground state.", "The gap in r²SCAN is typically 20 to 30% too narrow, by our tests."], "values": {"powder_d_pm_per_V": 0.43, "largest_d_with_pump_and_harmonic_polarised_alike_pm_per_V": 0.86, "light_polarised_for_that_d": "at θ = 78° from z and φ = 0° from x", "d_pm_per_V": {"d11": 0.78, "d12": -0.46, "d33": -0.27, "d31": 0.23, "d32": -0.09, "d13": -0.06}, "refractive_indices_for_light_polarised": {"along b": 2.111, "at θ = 19° from z and φ = 180° from x": 2.139, "at θ = 71° from z and φ = 0° from x": 2.156}, "miller_ratio_pm_per_V": 0.01}, "structure": {"cell": {"a": 5.615, "b": 8.053, "c": 5.783, "beta": 90.09}, "sites": [["La", "1a", 0, 0, 0], ["La", "1a", 0.4758, 0, 0.4926], ["La", "1b", 0.4996, 0.5, 0.5888], ["Y", "1b", 0.9705, 0.5, 0.101], ["Sc", "2c", 0.4875, 0.2546, 0.0416], ["Sc", "2c", 0.9912, 0.2534, 0.5444], ["O", "1a", 0.5857, 0, 0.07], ["O", "1a", 0.8922, 0, 0.5778], ["O", "1b", 0.0897, 0.5, 0.4876], ["O", "1b", 0.3607, 0.5, 0.008], ["O", "2c", 0.1942, 0.1965, 0.2468], ["O", "2c", 0.2945, 0.2012, 0.7395], ["O", "2c", 0.6984, 0.308, 0.3333], ["O", "2c", 0.7962, 0.3144, 0.8484]], "relaxed_in": "r²SCAN", "starting_structure": "a calculated one from the Materials Project"}, "ground_state": {"method": "r²SCAN", "program": "dft", "energy_above_hull_meV_per_atom": 13, "magnetic_order": "none"}, "run_times": {"this_property": ["r²SCAN DFPT Raman tensors and χ⁽²⁾ with their ground state (20 atoms, 18 k-points, 48-point k-mesh for the density and further k-points of its own for the field's response): 2.2 min on 16 vCPUs (AMD EPYC)."]}}